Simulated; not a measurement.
{"conductor": "RuAl (CsCl type)", "boundary": "Σ3 (111)[1-10] symmetric tilt boundary", "disorientation_deg": 60.0, "guest": "B as an interstitial", "series": ["The resistance that guests add to the Σ3 (111)[1-10] symmetric tilt boundary of RuAl (CsCl type)", "The resistance that B adds to conductors' grain boundaries"], "method": "Landauer transmission at zero bias between two semi-infinite perfect crystals, from plane-wave PAW DFT in our DFT code, in r²SCAN, PBEsol and LAK (the meta-GGA of Lebeda, Aschebrock and Kümmel), all on one structure. The junction's potential comes from a slab of 213 atoms, with about 15 Å or more of each crystal, k-points that span 38 Å or more, a Gaussian smearing of 0.1 eV and no search for lower electronic states. Each crystal's potential comes from a bulk run of its own. The plane waves fade out smoothly around 450 eV in r²SCAN, 360 eV in PBEsol and 570 eV in LAK. The conductance per area, G, is averaged over the electrons' energies at 300 K, with the atoms at rest, and is summed over 453 inequivalent k-points in r²SCAN, which the program refined. With G₁ and G₂ the perfect crystals' ballistic conductances, the specific resistance is 1/G − (1/G₁ + 1/G₂)/2, a formula that takes the arriving electrons' directions to be randomised. 1 fΩ m² is 10⁻¹⁵ Ω m². Those sizes and methods are of the cell with 1.62 guests per nm². The clean boundary has the same cutoffs, in its own repeat.", "structure_found_by": "The clean boundary is flat, ordered and at 0 K. 1,140 trials on interatomic potentials, ranked by the learned potential PET-MAD, proposed its forms, at the crystal's own composition. r²SCAN relaxed the best in a periodic bicrystal, whose boundaries are about 12 Å apart, and this is the lowest that ended soundly, or the simplest that ties with it. It was then set between two perfect crystals at r²SCAN's lattice, which were held at the offset of that bicrystal's grains, and r²SCAN relaxed the 19 Å between them again, in a slab with about 7 Å or more of each. At 1.62 guests per nm², a learned potential proposed the guest's sites, r²SCAN relaxed 6 of them, and the lowest sound one was taken. Every cell was relaxed as a bicrystal with guests at one of its two boundaries, whose grains could part and slide, and then between perfect crystals as the clean one was. The guests are an ordered array, and not a random one. The dilute guest had no moment over 0.1 μB, so no cell has spin.", "tests": "On 15 ordered grain boundaries in 11 conductors, 25 Å of each crystal in the slab changed the resistance by at most 0.5%. Relaxing a region about 10 Å thicker around each of those boundaries changed its resistance by at most 2%. As a second code, SIESTA with TBtrans repeated 200 of our smaller ordered boundaries in PBEsol, on the same structures and by the same formula. Of those, 95 had a guest, and 183 were drawn at random. It gave no result on 2 more. Our DFT code's whole resistance differed from SIESTA's by a median 1.3%, and by at most 20%. In seven null tests, in which the guest was the host's own atom in a shaken supercell, the resistance came within 1.5% of the clean boundary's, and our margin for a real change is twice that. Without the refined run, what the guests add in the main method moved by a median 0.2% of the clean boundary's resistance, and by at most 3%, in 51 cells of 19 cases. A null test at copper's coherent twin was then 3.6% off, so without that run the margin is 7% at a boundary that reflects under a tenth.", "lab_check": "We found no usable measurement of what a known amount of an impurity adds to a boundary's resistance. On elemental metals' clean boundaries this method missed its lab check, as in earlier studies, since real polycrystals resisted up to several times as much.", "the_dilute_site": {"about": "In r²SCAN, PBEsol and RPBE, on r²SCAN's structures, scaled to each method's lattice, at a fixed length and at 0 K. A negative energy favours the boundary over the guest's lowest such site in the bulk. In 20 tests, twice the area moved such an energy by about 0.04 eV on average (3 to 6% of the mean size), and by 0.2 eV at most. The lab check above isn't of these energies.", "sort": "an added atom", "distance_from_the_boundary's_plane_A": 2.66, "segregation_energy_eV": {"r²SCAN": -0.14, "PBEsol": -0.25, "RPBE": -0.11}}, "by_coverage": [{"guests_per_nm2": 1.62, "guests'_spacing_along_their_rows_and_between_those_A": [8.4, 7.3], "doubts": ["Some of these results are doubtful; see the notes after them."], "results": {"r²SCAN": {"specific_resistance_fOhm_m2": 1.75, "conductance_per_fOhm_m2": 0.4052, "perfect_crystal's_ballistic_conductance_per_fOhm_m2": 1.39, "percent_of_channels_reflected": 70.8, "program's_estimate_of_the_k_sum's_error_in_the_conductance_percent": 0.5}, "PBEsol": {"specific_resistance_fOhm_m2": 1.68, "conductance_per_fOhm_m2": 0.4161, "perfect_crystal's_ballistic_conductance_per_fOhm_m2": 1.38, "percent_of_channels_reflected": 69.9, "program's_estimate_of_the_k_sum's_error_in_the_conductance_percent": 0.8}, "LAK": {"specific_resistance_fOhm_m2": 1.83, "conductance_per_fOhm_m2": 0.3914, "perfect_crystal's_ballistic_conductance_per_fOhm_m2": 1.39, "percent_of_channels_reflected": 71.7, "program's_estimate_of_the_k_sum's_error_in_the_conductance_percent": 0.7}}, "clean_boundary's_specific_resistance_fOhm_m2": {"r²SCAN": 1.5, "PBEsol": 1.5, "LAK": 1.53}, "added_resistance_fOhm_m2": {"r²SCAN": 0.24, "PBEsol": 0.18, "LAK": 0.3}, "added_as_percent_of_the_clean": {"r²SCAN": 16, "PBEsol": 12, "LAK": 20}, "agreement": "All 3 methods with a value have it raise the resistance, by 12% to 20%.", "in_r²SCAN": {"guest's_neighbours_within_1.25_times_its_shortest_bonds_A": {"Ru": [1.94, 2.2, 2.2, 2.2], "Al": [2.16]}, "widening_over_the_clean_boundary_A": 0.14, "grains'_slide_from_the_start_A": 0.03, "largest_change_in_a_distance_under_3.5_A_from_the_start_A": 0.67, "guest's_Bader_charge_e": -0.41}, "notes_on_the_results": {"doubts": ["From its start at the searched site the grains slid by 0.0 Å, and neighbours' distances changed by up to 0.7 Å. So the boundary has changed its form, and the added resistance includes that.", "In r²SCAN and PBEsol and LAK this cell or the clean one lacks the second, refined self-consistent run, so their difference is less sure."]}}], "the_boundary": {"about": "In r²SCAN, for the clean boundary in the periodic bicrystal. A bond joins unlike atoms within 3.23 Å. An atom is disturbed if its neighbours lie, as a root mean square, over a tenth of the shortest bond from their places in either grain.", "lattice_constants_A": [2.983, 2.983, 2.983], "energy_J_m2": 1.557, "excess_volume_A3_per_A2": 0.43, "repeat's_area_A2": 15.4, "the_boundary's_plane_is": "a mirror", "disturbed_atoms_per_nm2": 32.4, "net_bonds_missing_per_nm2": 13.0, "shortest_distances_A": {"bicrystal": {"Al–Al": 2.92, "Al–Ru": 2.49, "Ru–Ru": 2.32}, "bulk": {"Al–Al": 2.98, "Al–Ru": 2.58, "Ru–Ru": 2.98}}}, "structure_at_1.62_guests_per_nm2": {"guest's_place_among_the_atoms_between_counted_from_0": 24, "repeat_in_the_plane_A": [[8.4373, 0.0, 0.0], [4.2186, 7.3069, 0.0]], "lower_crystal": {"fills_the_heights_below_A": 4.087, "vectors_A": [[-2.1093, 3.6535, 0.0], [-4.2186, 0.0, 0.0], [-2.1093, 1.2178, 1.7223]], "atoms_A": [["Ru", 2.113, 0.003, 6.24], ["Al", 2.113, 0.003, 8.823]]}, "atoms_between_A": [["Ru", 8.441, 6.083, 4.51], ["Ru", 4.222, 6.092, 4.513], ["Ru", 2.105, 2.443, 4.51], ["Ru", 6.339, 2.443, 4.51], ["Al", 10.544, 4.871, 5.409], ["Al", 6.337, 4.871, 5.41], ["Al", 4.222, 1.22, 5.315], ["Al", 8.441, 1.227, 5.41], ["Ru", 2.111, 0.002, 6.231], ["Ru", 6.333, 0.002, 6.231], ["Ru", 8.44, 3.656, 6.282], ["Ru", 4.222, 3.658, 6.231], ["Al", 2.095, 2.448, 7.119], ["Al", 6.349, 2.448, 7.12], ["Al", 8.44, 6.071, 7.119], ["Al", 4.222, 6.092, 7.136], ["Ru", 4.222, 1.22, 7.883], ["Ru", 6.337, 4.871, 8.045], ["Ru", 8.44, 1.227, 8.045], ["Ru", 10.544, 4.871, 8.044], ["Al", 2.098, -0.006, 8.704], ["Al", 4.222, 3.672, 8.704], ["Al", 6.345, -0.006, 8.704], ["Al", 8.44, 3.656, 8.837], ["B", 4.219, 1.219, 9.826], ["Ru", 6.121, 2.317, 9.915], ["Ru", 2.32, 2.318, 9.914], ["Ru", 8.44, 6.331, 9.914], ["Ru", 4.222, 6.091, 10.068], ["Al", 6.439, 4.811, 10.545], ["Al", 8.44, 1.346, 10.545], ["Al", 10.441, 4.811, 10.544], ["Ru", 6.23, 7.251, 11.31], ["Ru", 4.221, 3.774, 11.309], ["Ru", 10.652, 7.25, 11.309], ["Ru", 8.44, 3.656, 11.458], ["Al", 4.222, 1.22, 11.982], ["Al", 6.456, 2.51, 12.634], ["Al", 1.986, 2.51, 12.633], ["Al", 8.44, 5.946, 12.633], ["Al", 4.221, 6.091, 12.757], ["Ru", 2.183, 0.043, 13.657], ["Ru", 4.221, 3.573, 13.656], ["Ru", 6.259, 0.043, 13.656], ["Ru", 8.44, 3.655, 13.875], ["Al", 6.278, 4.903, 14.569], ["Al", 8.439, 1.159, 14.569], ["Al", 10.601, 4.903, 14.569], ["Al", 4.221, 1.22, 14.693], ["Ru", 6.366, 2.458, 15.299], ["Ru", 2.075, 2.458, 15.298], ["Ru", 8.439, 6.049, 15.298], ["Ru", 4.221, 6.091, 15.326], ["Al", 2.119, 0.006, 16.314], ["Al", 4.22, 3.646, 16.313], ["Al", 6.322, 0.006, 16.313], ["Al", 8.439, 3.655, 16.427], ["Ru", 6.319, 4.879, 17.13], ["Ru", 8.439, 1.207, 17.13], ["Ru", 10.559, 4.879, 17.129], ["Ru", 4.22, 1.219, 17.151], ["Al", 2.106, 2.44, 17.97], ["Al", 6.335, 2.44, 17.971], ["Al", 8.439, 6.085, 17.97], ["Al", 4.22, 6.091, 17.985], ["Ru", 2.113, 0.003, 18.864], ["Ru", 6.327, 0.003, 18.864], ["Ru", 8.439, 3.655, 18.9], ["Ru", 4.22, 3.652, 18.864], ["Al", 8.439, 1.213, 19.714], ["Al", 4.22, 1.219, 19.722], ["Al", 6.324, 4.876, 19.714], ["Al", 10.554, 4.876, 19.714], ["Ru", 8.439, 6.09, 20.587], ["Ru", 4.22, 6.09, 20.593], ["Ru", 2.111, 2.437, 20.587], ["Ru", 6.329, 2.437, 20.587]], "upper_crystal": {"fills_the_heights_above_A": 21.017, "vectors_A": [[2.1093, -3.6535, 0.0], [4.2186, 0.0, 0.0], [2.1093, -1.2178, 1.7223]], "atoms_A": [["Ru", 2.111, 0.001, 18.864], ["Al", 2.111, 0.001, 21.447]]}}, "run_times": ["r²SCAN relaxation between two leads, in our DFT code (37 atoms): 12 s on 16 vCPUs (AMD EPYC).", "r²SCAN relaxation of a bicrystal and its third vector, in our DFT code, 2 runs (112 to 113 atoms): 30 to 109 s each on 32 vCPUs (AMD EPYC, Intel Xeon).", "r²SCAN relaxation between two leads, in our DFT code (141 atoms): 208 s on 32 vCPUs (Intel Xeon).", "r²SCAN transmission in our DFT code (213 atoms): 2,736 s on 32 vCPUs (AMD EPYC).", "PBEsol transmission in our DFT code (213 atoms): 3,035 s on 32 vCPUs (Intel Xeon).", "LAK transmission in our DFT code (213 atoms): 3,097 s on 32 vCPUs (AMD EPYC).", "r²SCAN transmission in our DFT code (55 atoms): 186 s on 16 vCPUs (Intel Xeon).", "PBEsol transmission in our DFT code (55 atoms): 139 s on 16 vCPUs (Intel Xeon 6975P-C).", "LAK transmission in our DFT code (55 atoms): 338 s on 16 vCPUs (Intel Xeon)."]}